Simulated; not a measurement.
{"series": "Capture at the levels of Nb_Al in α-Al₂O₃", "what_changes": "the charge", "about": "These values are gathered from the members' own records, and the series may have further members that aren't given here. A pair of members is compared in the methods that have both. The methods disagree on it if two put it in opposite orders, each by more than any stated margin, and it's otherwise too close to tell if one is within that margin. Signs are counted likewise. A percentage is null where the mean size is within the margin. Agreement between methods doesn't show that they're right.", "quantities": [{"quantity": "the level above the valence band, in eV", "methods_and_checks": ["DFT, in supercells of 120 to 224 sites, with the screened hybrid HSE06, r²SCAN with 1/ε∞ of exact exchange (DD-r²SCAN), the middle-range hybrid HISS and plain r²SCAN. Each has its own band edges and its own curves, along the line between the two charges' minima. A small v is a vacancy. HSE06's levels passed their lab check, missing 55 measured ones, mostly in Si, Ge and GaN, by 0.13 eV on average (10% of the gap), while HISS's and r²SCAN's failed it. HSE06's differences within a host missed by 0.14 eV, nearly their own mean size, its only three in oxides were about 0.4 eV too shallow, and no gate oxide or silicon nitride was checked."], "members": [{"member": "(+2/+1)", "HSE06": 3.57, "DD-r²SCAN": 4.41, "HISS": 3.97, "r²SCAN": 2.93}, {"member": "(+1/0)", "HSE06": 4.73, "DD-r²SCAN": 5.61, "HISS": 5.25, "r²SCAN": 3.99}, {"member": "(0/-1)", "HSE06": 6.18, "DD-r²SCAN": 7.17, "HISS": 6.85, "r²SCAN": 5.38}], "agreement": {"margin": 0.03, "all methods": {"on_each_member's_sign": {"agree": 3, "disagree": 0}, "on_each_pair's_order": {"agree": 3, "disagree": 0}}, "DD-r²SCAN against HSE06": {"on_each_member's_sign": {"agree": 3, "disagree": 0}, "on_each_pair's_order": {"agree": 3, "disagree": 0}, "mean_difference": 0.903, "mean_absolute_difference_as_percent_of_the_mean_size": 18.7, "mean_absolute_difference_in_changes_between_members_as_percent_of_their_mean_size": 5.7}, "HISS against HSE06": {"on_each_member's_sign": {"agree": 3, "disagree": 0}, "on_each_pair's_order": {"agree": 3, "disagree": 0}, "mean_difference": 0.53, "mean_absolute_difference_as_percent_of_the_mean_size": 11.0, "mean_absolute_difference_in_changes_between_members_as_percent_of_their_mean_size": 10.3}, "r²SCAN against HSE06": {"on_each_member's_sign": {"agree": 3, "disagree": 0}, "on_each_pair's_order": {"agree": 3, "disagree": 0}, "mean_difference": -0.727, "mean_absolute_difference_as_percent_of_the_mean_size": 15.1, "mean_absolute_difference_in_changes_between_members_as_percent_of_their_mean_size": 6.1}}}, {"quantity": "the mean of the two charges' relaxation energies, in eV", "methods_and_checks": ["DFT, in supercells of 120 to 224 sites, with the screened hybrid HSE06, r²SCAN with 1/ε∞ of exact exchange (DD-r²SCAN), the middle-range hybrid HISS and plain r²SCAN. Each has its own band edges and its own curves, along the line between the two charges' minima. A small v is a vacancy. These missed their lab check: 20 in HSE06, mostly in GaN, were too large by 0.17 eV on average (53% of their mean), as an offset and not a factor, though changes within a host were good to 28%."], "members": [{"member": "(+2/+1)", "HSE06": 1.23, "DD-r²SCAN": 1.3, "HISS": 1.31, "r²SCAN": 1.18}, {"member": "(+1/0)", "HSE06": 1.18, "DD-r²SCAN": 1.25, "HISS": 1.24, "r²SCAN": 1.15}, {"member": "(0/-1)", "HSE06": 1.1, "DD-r²SCAN": 1.15, "HISS": 1.15, "r²SCAN": 1.08}], "agreement": {"margin": 0.03, "all methods": {"on_each_member's_sign": {"agree": 3, "disagree": 0}, "on_each_pair's_order": {"disagree": 0}}, "DD-r²SCAN against HSE06": {"on_each_member's_sign": {"agree": 3, "disagree": 0}, "on_each_pair's_order": {"agree": 3, "disagree": 0}, "mean_difference": 0.0633, "mean_absolute_difference_as_percent_of_the_mean_size": 5.4, "mean_absolute_difference_in_changes_between_members_as_percent_of_their_mean_size": 15.4}, "HISS against HSE06": {"on_each_member's_sign": {"agree": 3, "disagree": 0}, "on_each_pair's_order": {"agree": 3, "disagree": 0}, "mean_difference": 0.0633, "mean_absolute_difference_as_percent_of_the_mean_size": 5.4, "mean_absolute_difference_in_changes_between_members_as_percent_of_their_mean_size": 23.1}, "r²SCAN against HSE06": {"on_each_member's_sign": {"agree": 3, "disagree": 0}, "on_each_pair's_order": {"disagree": 0}, "mean_difference": -0.0333, "mean_absolute_difference_as_percent_of_the_mean_size": 2.8, "mean_absolute_difference_in_changes_between_members_as_percent_of_their_mean_size": 23.1}}}, {"quantity": "the classical barrier to capturing an electron, in eV, where the level is in the gap and the curves give one under 2.5", "methods_and_checks": ["DFT, in supercells of 120 to 224 sites, with the screened hybrid HSE06, r²SCAN with 1/ε∞ of exact exchange (DD-r²SCAN), the middle-range hybrid HISS and plain r²SCAN. Each has its own band edges and its own curves, along the line between the two charges' minima. A small v is a vacancy. These missed their lab check: half of 16 in HSE06 were 0.12 to 2.3 eV where the measured activation energy is under 0.09, so a high one doesn't show that the real capture is slow."], "members": [{"member": "(+2/+1)", "note": "HSE06's and r²SCAN's rest on an extended curve."}, {"member": "(+1/0)"}, {"member": "(0/-1)"}]}, {"quantity": "the classical barrier to capturing a hole, in eV, where the level is in the gap and the curves give one under 2.5", "methods_and_checks": ["DFT, in supercells of 120 to 224 sites, with the screened hybrid HSE06, r²SCAN with 1/ε∞ of exact exchange (DD-r²SCAN), the middle-range hybrid HISS and plain r²SCAN. Each has its own band edges and its own curves, along the line between the two charges' minima. A small v is a vacancy. These missed their lab check: half of 16 in HSE06 were 0.12 to 2.3 eV where the measured activation energy is under 0.09, so a high one doesn't show that the real capture is slow."], "members": [{"member": "(+2/+1)"}, {"member": "(+1/0)", "note": "HSE06's is over 2.5. r²SCAN's rests on an extended curve."}, {"member": "(0/-1)", "note": "HSE06's is over 2.5."}]}]}